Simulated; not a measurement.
{"series": "Responses to fields and strains: Fluorite oxides with 2 Al on cation sites, 1 anion vacancy and 2 uncompensated anion vacancies, in a cell of 32 formula units, stress-free", "what_changes": "the host", "about": "These values are gathered from the members' own records, and the series may have further members that aren't given here. A pair of members is compared in the methods that have both. The methods disagree on it if two put it in opposite orders, each by more than any stated margin, and it's otherwise too close to tell if one is within that margin. Signs are counted likewise. A percentage is null where the mean size is within the margin. Agreement between methods doesn't show that they're right.", "quantities": [{"quantity": "the polar phase's mean static permittivity", "methods_and_checks": ["DFT, for one domain at 0 K, from structures that the learned potential PET-MAD proposed. Each functional has its own relaxations. Against measurements, the static permittivity of stress-free cells in r²SCAN+rVV10 had errors of −31 to +145% (8 values) in HfO2 and its alloys and −11 to +27% (6 values) in ZrO2 and its alloys."], "members": [{"member": "Hf0.5Zr0.5O2", "r²SCAN+rVV10": 24.4, "r²SCAN": 25.8, "PBEsol": 25.6, "LDA": 23.7, "HSE06": 24.3}, {"member": "HfO2", "r²SCAN+rVV10": 21.3, "r²SCAN": 21.8, "PBEsol": 22.7, "LDA": 21.8, "HSE06": 21.0}, {"member": "ZrO2", "r²SCAN+rVV10": 25.9, "r²SCAN": 26.4, "PBEsol": 27.2, "LDA": 26.3, "HSE06": 25.0}], "agreement": {"margin": 0.2, "all methods": {"on_each_member's_sign": {"agree": 3, "disagree": 0}, "on_each_pair's_order": {"agree": 3, "disagree": 0}}, "r²SCAN against r²SCAN+rVV10": {"on_each_member's_sign": {"agree": 3, "disagree": 0}, "on_each_pair's_order": {"agree": 3, "disagree": 0}, "mean_difference": 0.8, "mean_absolute_difference_as_percent_of_the_mean_size": 3.4, "mean_absolute_difference_in_changes_between_members_as_percent_of_their_mean_size": 19.6}, "PBEsol against r²SCAN+rVV10": {"on_each_member's_sign": {"agree": 3, "disagree": 0}, "on_each_pair's_order": {"agree": 3, "disagree": 0}, "mean_difference": 1.3, "mean_absolute_difference_as_percent_of_the_mean_size": 5.4, "mean_absolute_difference_in_changes_between_members_as_percent_of_their_mean_size": 4.3}, "LDA against r²SCAN+rVV10": {"on_each_member's_sign": {"agree": 3, "disagree": 0}, "on_each_pair's_order": {"agree": 3, "disagree": 0}, "mean_difference": 0.0667, "mean_absolute_difference_as_percent_of_the_mean_size": 2.2, "mean_absolute_difference_in_changes_between_members_as_percent_of_their_mean_size": 26.1}, "HSE06 against r²SCAN+rVV10": {"on_each_member's_sign": {"agree": 3, "disagree": 0}, "on_each_pair's_order": {"agree": 3, "disagree": 0}, "mean_difference": -0.433, "mean_absolute_difference_as_percent_of_the_mean_size": 1.8, "mean_absolute_difference_in_changes_between_members_as_percent_of_their_mean_size": 17.4}}}, {"quantity": "the polar phase's e33, in C/m²", "methods_and_checks": ["DFT, for one domain at 0 K, from structures that the learned potential PET-MAD proposed. Each functional has its own relaxations. Signs are for an axis along the polarisation, as counted from the fluorite structure. This quantity wasn't checked against measurements in HfO2 or ZrO2."], "members": [{"member": "Hf0.5Zr0.5O2", "r²SCAN+rVV10": -1.55, "r²SCAN": -1.5, "PBEsol": -1.32, "LDA": -1.36, "HSE06": -1.36}, {"member": "HfO2", "r²SCAN+rVV10": -1.15, "r²SCAN": -1.06, "PBEsol": -1.13, "LDA": -1.24, "HSE06": -1.05}, {"member": "ZrO2", "r²SCAN+rVV10": -1.17, "r²SCAN": -1.02, "PBEsol": -1.15, "LDA": -1.32, "HSE06": -0.95}], "agreement": {"margin": 0.015, "all methods": {"on_each_member's_sign": {"agree": 3, "disagree": 0}, "on_each_pair's_order": {"agree": 2, "disagree": 1}}, "r²SCAN against r²SCAN+rVV10": {"on_each_member's_sign": {"agree": 3, "disagree": 0}, "on_each_pair's_order": {"agree": 2, "disagree": 1}, "mean_difference": 0.0967, "mean_absolute_difference_as_percent_of_the_mean_size": 7.5, "mean_absolute_difference_in_changes_between_members_as_percent_of_their_mean_size": 25.0}, "PBEsol against r²SCAN+rVV10": {"on_each_member's_sign": {"agree": 3, "disagree": 0}, "on_each_pair's_order": {"agree": 3, "disagree": 0}, "mean_difference": 0.09, "mean_absolute_difference_as_percent_of_the_mean_size": 7.0, "mean_absolute_difference_in_changes_between_members_as_percent_of_their_mean_size": 52.5}, "LDA against r²SCAN+rVV10": {"on_each_member's_sign": {"agree": 3, "disagree": 0}, "on_each_pair's_order": {"agree": 3, "disagree": 0}, "mean_difference": -0.0167, "mean_absolute_difference_as_percent_of_the_mean_size": 11.1, "mean_absolute_difference_in_changes_between_members_as_percent_of_their_mean_size": 85.0}, "HSE06 against r²SCAN+rVV10": {"on_each_member's_sign": {"agree": 3, "disagree": 0}, "on_each_pair's_order": {"agree": 2, "disagree": 1}, "mean_difference": 0.17, "mean_absolute_difference_as_percent_of_the_mean_size": 13.2, "mean_absolute_difference_in_changes_between_members_as_percent_of_their_mean_size": 30.0}}}, {"quantity": "the polar phase's d33 with its plane clamped, in pm/V", "methods_and_checks": ["DFT, for one domain at 0 K, from structures that the learned potential PET-MAD proposed. Each functional has its own relaxations. Signs are for an axis along the polarisation, as counted from the fluorite structure. This quantity wasn't checked against measurements in HfO2 or ZrO2."], "members": [{"member": "Hf0.5Zr0.5O2", "note": "Its own record lists a doubt. The polar phase's softest strain has a modulus of 60 GPa in r²SCAN+rVV10, 46 GPa in r²SCAN, 63 GPa in PBEsol, 77 GPa in LDA and 49 GPa in HSE06, so the constants d that involve it are uncertain.", "r²SCAN+rVV10": -4.62, "r²SCAN": -4.53, "PBEsol": -3.83, "LDA": -3.73, "HSE06": -3.81}, {"member": "HfO2", "r²SCAN+rVV10": -2.92, "r²SCAN": -2.68, "PBEsol": -3.04, "LDA": -3.21, "HSE06": -2.64}, {"member": "ZrO2", "r²SCAN+rVV10": -3.17, "r²SCAN": -2.74, "PBEsol": -3.29, "LDA": -3.63, "HSE06": -2.48}], "agreement": {"margin": 0.05, "all methods": {"on_each_member's_sign": {"agree": 3, "disagree": 0}, "on_each_pair's_order": {"agree": 2, "disagree": 1}}, "r²SCAN against r²SCAN+rVV10": {"on_each_member's_sign": {"agree": 3, "disagree": 0}, "on_each_pair's_order": {"agree": 3, "disagree": 0}, "mean_difference": 0.253, "mean_absolute_difference_as_percent_of_the_mean_size": 7.1, "mean_absolute_difference_in_changes_between_members_as_percent_of_their_mean_size": 20.0}, "PBEsol against r²SCAN+rVV10": {"on_each_member's_sign": {"agree": 3, "disagree": 0}, "on_each_pair's_order": {"agree": 3, "disagree": 0}, "mean_difference": 0.183, "mean_absolute_difference_as_percent_of_the_mean_size": 9.6, "mean_absolute_difference_in_changes_between_members_as_percent_of_their_mean_size": 53.5}, "LDA against r²SCAN+rVV10": {"on_each_member's_sign": {"agree": 3, "disagree": 0}, "on_each_pair's_order": {"agree": 3, "disagree": 0}, "mean_difference": 0.0467, "mean_absolute_difference_as_percent_of_the_mean_size": 15.3, "mean_absolute_difference_in_changes_between_members_as_percent_of_their_mean_size": 79.4}, "HSE06 against r²SCAN+rVV10": {"on_each_member's_sign": {"agree": 3, "disagree": 0}, "on_each_pair's_order": {"agree": 2, "disagree": 1}, "mean_difference": 0.593, "mean_absolute_difference_as_percent_of_the_mean_size": 16.6, "mean_absolute_difference_in_changes_between_members_as_percent_of_their_mean_size": 31.2}}}, {"quantity": "the tetragonal phase's mean static permittivity", "methods_and_checks": ["DFT, for one domain at 0 K, from structures that the learned potential PET-MAD proposed. Each functional has its own relaxations. Against measurements, the static permittivity of stress-free cells in r²SCAN+rVV10 had errors of −31 to +145% (8 values) in HfO2 and its alloys and −11 to +27% (6 values) in ZrO2 and its alloys."], "members": [{"member": "Hf0.5Zr0.5O2", "note": "In r²SCAN the tetragonal cell has distorted with the cell's own period, and only 64% of the Hf and Zr that could have eight bonds keep them. That can halve its permittivity. The other methods are in a less distorted form. In r²SCAN+rVV10 the tetragonal cell would deform if it were wholly free, so its permittivity is only that of a held cell. The other methods weren't tested for that. The tetragonal phase's atoms moved further after its cell was relaxed, which leaves a stress of 0.6 GPa in r²SCAN.", "PBEsol": 79.3, "LDA": 47.0, "HSE06": 68.0}, {"member": "HfO2", "note": "In every method the tetragonal cell has distorted with the cell's own period, and only 43 to 48% of the Hf and Zr that could have eight bonds keep them. That can halve its permittivity.", "r²SCAN+rVV10": 25.7, "r²SCAN": 26.8, "PBEsol": 27.9, "LDA": 26.0, "HSE06": 26.1}, {"member": "ZrO2", "r²SCAN+rVV10": 39.3, "r²SCAN": 43.0, "PBEsol": 42.5, "LDA": 36.9, "HSE06": 40.7}]}, {"quantity": "the monoclinic phase's mean static permittivity", "methods_and_checks": ["DFT, for one domain at 0 K, from structures that the learned potential PET-MAD proposed. Each functional has its own relaxations. Against measurements, the static permittivity of stress-free cells in r²SCAN+rVV10 had errors of −31 to +145% (8 values) in HfO2 and its alloys and −11 to +27% (6 values) in ZrO2 and its alloys."], "members": [{"member": "Hf0.5Zr0.5O2", "r²SCAN+rVV10": 18.4, "r²SCAN": 18.5, "PBEsol": 19.5, "LDA": 19.0, "HSE06": 17.7}, {"member": "HfO2", "r²SCAN+rVV10": 17.0, "r²SCAN": 17.3, "PBEsol": 18.0, "LDA": 17.3, "HSE06": 16.7}, {"member": "ZrO2", "note": "Its own record lists a doubt. In PBEsol and LDA the monoclinic phase's gap is under 0.6 eV, where a functional's error in the gap can weigh heavily on the responses.", "r²SCAN+rVV10": 19.2, "r²SCAN": 19.4, "PBEsol": 20.4, "LDA": 19.6, "HSE06": 18.6}], "agreement": {"margin": 0.2, "all methods": {"on_each_member's_sign": {"agree": 3, "disagree": 0}, "on_each_pair's_order": {"agree": 3, "disagree": 0}}, "r²SCAN against r²SCAN+rVV10": {"on_each_member's_sign": {"agree": 3, "disagree": 0}, "on_each_pair's_order": {"agree": 3, "disagree": 0}, "mean_difference": 0.2, "mean_absolute_difference_as_percent_of_the_mean_size": 1.1, "mean_absolute_difference_in_changes_between_members_as_percent_of_their_mean_size": 9.1}, "PBEsol against r²SCAN+rVV10": {"on_each_member's_sign": {"agree": 3, "disagree": 0}, "on_each_pair's_order": {"agree": 3, "disagree": 0}, "mean_difference": 1.1, "mean_absolute_difference_as_percent_of_the_mean_size": 6.0, "mean_absolute_difference_in_changes_between_members_as_percent_of_their_mean_size": 9.1}, "LDA against r²SCAN+rVV10": {"on_each_member's_sign": {"agree": 3, "disagree": 0}, "on_each_pair's_order": {"agree": 3, "disagree": 0}, "mean_difference": 0.433, "mean_absolute_difference_as_percent_of_the_mean_size": 2.4, "mean_absolute_difference_in_changes_between_members_as_percent_of_their_mean_size": 13.6}, "HSE06 against r²SCAN+rVV10": {"on_each_member's_sign": {"agree": 3, "disagree": 0}, "on_each_pair's_order": {"agree": 3, "disagree": 0}, "mean_difference": -0.533, "mean_absolute_difference_as_percent_of_the_mean_size": 2.9, "mean_absolute_difference_in_changes_between_members_as_percent_of_their_mean_size": 18.2}}}]}